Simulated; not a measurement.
{"material": "amorphous Zn₅₁Si₃₀W₁₉ oxide", "nominal_atomic_percent": {"O": 62.69, "Si": 11.19, "W": 7.09, "Zn": 19.03}, "how_its_cells_were_made": "The learned potential PET-MAD-S 1.6 cooled 6 melts of about 99 atoms (starting temperature 3300 to 4300 K) at 73 to 94 K/ps, with its pressure corrected to DFT's, to 45% of their starting temperature, and then to 300 K in a few ps. VASP, in r²SCAN+rVV10 without spin, then relaxed each glass's atoms and volume at 0 K. Springs kept the hot anions from pairing. So fast a quench leaves more disorder than a real glass has, and the composition may really crystallise or unmix.", "cell": "Number 3 of 6. One cell's values scatter about the glass's.", "atoms_in_the_cell": {"O": 62, "Si": 11, "W": 7, "Zn": 19}, "structure": {"method": "A learned potential's quench, last relaxed in r²SCAN+rVV10 by our DFT code.", "cubic_cell_side_angstrom": 11.181, "positions_angstrom": {"O": [[9.16, 1.28, 8.56], [7.83, 3.83, 10.88], [0.23, 2.02, 2.34], [3.41, 2.04, 2.8], [7.75, 3.91, 7.5], [5.88, 7.55, 2.74], [3.83, 2.53, 9.81], [9.96, 5.15, 0.03], [6.83, 4.95, 2.69], [9.03, 6.56, 2.84], [0.56, 6.91, 10.15], [4.44, 0.51, 5.21], [10.72, 8.14, 5.74], [6.58, 1.74, 6.27], [7.82, 9.23, 1.65], [1.59, 1.07, 5.05], [2.87, 3.92, 6.27], [6.35, 4.71, 5.33], [5.54, 4.66, 9.81], [5.85, 2.72, 3.56], [10.02, 7.78, 0.31], [7.32, 6.67, 0.6], [5.19, 7.27, 9.99], [9.24, 0.94, 3.53], [2.42, 9.61, 5.67], [7.38, 6.41, 8.92], [0.14, 9.65, 10.08], [7.98, 8.42, 4.2], [9.7, 8.0, 8.76], [4.4, 1.08, 7.71], [9.23, 3.4, 1.98], [2.65, 7.48, 2.37], [6.62, 9.53, 9.78], [6.13, 10.44, 6.84], [2.8, 6.75, 6.32], [0.64, 1.01, 10.07], [1.25, 5.99, 4.16], [8.75, 5.83, 5.98], [0.62, 5.97, 1.58], [3.99, 9.04, 8.42], [10.18, 3.87, 8.94], [5.34, 0.53, 1.96], [5.38, 8.4, 5.32], [5.26, 2.94, 0.94], [8.53, 3.46, 4.88], [6.3, 1.6, 9.45], [10.47, 11.1, 0.97], [7.0, 10.84, 4.36], [0.5, 2.05, 7.64], [2.28, 3.71, 0.52], [7.88, 8.65, 6.86], [4.19, 9.08, 0.45], [5.02, 6.18, 7.65], [4.34, 5.04, 3.63], [0.35, 8.25, 2.93], [4.37, 5.44, 0.73], [1.85, 10.64, 0.68], [7.99, 1.13, 1.23], [2.86, 5.12, 9.46], [10.05, 2.42, 11.08], [2.88, 10.45, 3.04], [4.37, 11.14, 10.18]], "Si": [[4.71, 1.28, 9.3], [5.79, 6.07, 9.05], [4.94, 2.08, 2.32], [5.81, 4.39, 3.84], [10.68, 8.18, 10.01], [1.22, 6.86, 2.82], [10.93, 6.39, 0.32], [5.42, 0.65, 6.52], [0.5, 10.91, 11.03], [7.86, 4.5, 5.99], [9.29, 3.76, 0.39]], "W": [[10.62, 2.14, 9.05], [4.89, 9.09, 9.97], [9.78, 1.38, 1.91], [6.91, 9.27, 5.43], [2.81, 11.01, 4.72], [7.54, 7.53, 2.12], [3.69, 4.21, 10.72]], "Zn": [[3.27, 5.25, 7.57], [1.89, 2.66, 2.0], [9.44, 7.33, 6.87], [7.64, 1.68, 4.62], [7.06, 10.85, 2.34], [6.85, 2.06, 0.03], [9.92, 7.9, 4.05], [6.36, 4.91, 0.7], [4.26, 7.88, 6.86], [2.9, 5.26, 4.89], [7.79, 8.37, 8.85], [8.74, 4.71, 3.38], [1.78, 2.5, 6.35], [8.47, 4.84, 9.04], [1.79, 9.23, 1.98], [3.81, 10.94, 0.99], [1.26, 7.59, 5.79], [7.45, 2.09, 7.98], [4.29, 6.57, 2.3]]}}, "density": {"method": "The volume that VASP's r²SCAN+rVV10 gave after the learned potential's quench.", "known_error": "It was 4% from the measured density (root mean square) in 45 oxide glasses and dense films.", "g_per_cm3": 4.55}, "thermal_conductivity": {"method": "Calculated by the harmonic theory of Allen and Feldman, in r²SCAN+rVV10 without spin, by our plane-wave PAW DFT code. That relaxed the cell's atoms again at its volume, to 0.003 eV/Å, and found its force constants by perturbation theory, at 500 eV and Γ. They were interpolated to 4×4×4 wavevectors, with the long-ranged forces of the Born charges. A mode's diffusivity sums its couplings to the others by the heat flux, and we gave that sum's delta function a Gaussian's standard deviation of 1.1 meV, which is four spacings of the lower half of the modes. The modes have Bose–Einstein statistics, and the structure is frozen at every temperature. Anharmonicity, the long free paths of sound waves, any electrons' heat and a film's interfaces are left out.", "known_error": "It usually reads low, and it failed its check on films. For about 55 bulk oxide glasses at room temperature, it gave a median 0.8 of the measured value, and 0.65 to 1.1 for eight in ten. About a quarter of those were measured as diffusivities, which we multiplied by our own heat capacities. For 19 oxide and nitride films the median was 0.8 too, but that range was 0.5 to 1.6, and it predicted the changes between one laboratory's films no better than assuming none. In–Zn and In–Ga–Zn oxides read 0.45 to 0.75, and no oxide of Hf or Zr could be checked. Other temperatures are nearly unchecked, and the cold values can be much lower still, as Si₃N₄'s was at 100 K.", "at_300_k_w_per_m_k": 0.541, "along_x_y_and_z_at_300_k_w_per_m_k": [0.494, 0.587, 0.542], "by_temperature_w_per_m_k": {"100 K": 0.336, "150 K": 0.421, "200 K": 0.475, "250 K": 0.513, "300 K": 0.541, "400 K": 0.58, "500 K": 0.604, "600 K": 0.619}}, "dielectric_response": {"method": "Perturbation theory in r²SCAN+rVV10 by our DFT code, on a shifted 2×2×2 mesh, with the ions' part from the harmonic modes at Γ. One soft mode can dominate that part in a cell.", "known_error": "These weren't themselves checked against measurements. In 356 oxide cells both constants were a median 2% above those of a method in VASP, whose static constant erred by about 25% against measured oxides. That one was 1.6 to 1.8 times too high for five of nine films with much La or Zr, and only 0.4 to 0.6 of the four highest measured constants, those of Nb₂O₅, SrTa₂O₆, LaLuO₃ and a bismuth borate.", "electronic_dielectric_constant": 3.08, "static_dielectric_constant": 8.33, "mean_born_charges_e": {"O": -1.79, "Si": 3.23, "W": 4.87, "Zn": 2.17}}, "run_times": ["r²SCAN+rVV10 relaxation, perturbation theory with a field and Allen–Feldman sums in our DFT code (99 atoms): 571 s on 16 vCPUs (AMD EPYC)."]}